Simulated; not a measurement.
{"formula": "La10OSe14", "space_group": "I4_1/acd", "property": "relaxed structure and ground state", "method": {"name": "PBE+D3", "program": "dft", "in_general": "The crystal is relaxed with density functional theory in a plane-wave PAW code, using PBE+D3, with spin. That is PBE, a GGA functional, with the D3(BJ) correction for dispersion forces. DFT starts from a learned potential's guess (PET-MAD or PET-OMat) where that lies near the starting structure, and from the starting structure too where the guess goes far. A few collinear magnetic orders are tried wherever a moment survives, and the relaxation keeps the starting symmetry unless such an order lowers it. All this is at 0 K, for perfectly ordered crystals, without zero-point energy, spin–orbit coupling or a Hubbard U."}, "structure": {"origin_choice": 2, "cell": {"a": 15.805, "c": 20.915}, "sites": [["La", "16f", 0.1326, 0.3826, 0.125], ["La", "32g", 0.0041, 0.3795, 0.3098], ["La", "32g", 0.1304, 0.0265, 0.0473], ["O", "8a", 0, 0.25, 0.375], ["Se", "16e", 0.3564, 0, 0.25], ["Se", "32g", 0.0214, 0.1192, 0.5015], ["Se", "32g", 0.0395, 0.0714, 0.1719], ["Se", "32g", 0.1577, 0.0699, 0.9075]], "relaxed_in": "PBE+D3", "starting_structure": "a measured one from the Crystallography Open Database", "before_relaxation": {"space_group": "I4_1/acd", "origin_choice": 2, "cell": {"a": 15.92, "c": 21.065}, "sites": [["La", "16f", 0.1333, 0.3833, 0.125], ["La", "32g", 0.0043, 0.3796, 0.3096], ["La", "32g", 0.13, 0.0269, 0.0472], ["O", "8a", 0, 0.25, 0.375], ["Se", "16e", 0.3552, 0, 0.25], ["Se", "32g", 0.0219, 0.1187, 0.5012], ["Se", "32g", 0.0391, 0.071, 0.1717], ["Se", "32g", 0.1578, 0.0705, 0.9073]]}}, "values": {"volume_Å3_per_atom": 26.12, "density_g_per_cm3": 6.38, "formation_energy_eV_per_atom": -2.191, "band_gap_eV": 1.51, "least_direct_gap_eV": 1.54, "magnetic_order": "none"}, "measured": ["The calculation began from the structure of COD 1508488 (Weber et al., Crystals, 2012, doi:10.3390/cryst2031136)."], "notes_on_the_results": {"notes": ["Relaxed La₁₀OSe₁₄: space group I4_1/acd, 100 atoms in the primitive cell, 26.12 Å³ per atom, 6.38 g/cm³", "Neighbours: La1 has 8 Se at 2.98 to 3.21 Å. La2 has 1 O at 2.46 Å and 7 Se at 2.93 to 3.45 Å [1 more Se at 4.03 Å]. La3 has 8 Se (7 at 2.97 to 3.07 and 1 at 3.55 Å) and 1 La at 3.86 Å [distorted LaSe₈ triangular dodecahedron]. O has 4 La at 2.46 Å. Se1 has 6 La (2 at 2.99, 2 at 3.17 and 2 at 3.21 Å). Se2 has 5 La at 2.93 to 3.45 Å. Se3 has 5 La at 2.98 to 3.13 Å. Se4 has 6 La at 3.02 to 3.55 Å.", "Formation energy: −2.191 eV per atom, from double hcp La (space group P6_3/mmc), O₂ molecules and trigonal Se (space group P3_121).", "Magnetism: no moments survive from a start with parallel spins.", "Band gap (PBE+D3): 1.51 eV, indirect, from Γ to a point near k = (0, 0, 0.33). At their nearest, the two edges' k-points lie 0.10 Å⁻¹ apart. The least direct gap is 1.54 eV, at Γ. Here k is in the reciprocal axes of the conventional cell."]}, "run_times": {"this_calculation": ["The learned potential PET-MAD, first guess at the structure, which DFT may not use (100 atoms): 20 s on 4 vCPUs (AMD EPYC).", "PBE+D3 single point, 2 runs (100 atoms): 48 s (16 k-points) and 51 s (4 k-points, spin-polarised) on 16 vCPUs (AMD EPYC).", "PBE+D3 relaxation (100 atoms, 4 k-points, 6 steps): 68 s on 16 vCPUs (AMD EPYC).", "PBE+D3 single point with band energies, 2 runs (100 atoms, 4 k-points): 71 s (bands at 9 k-points) and 3.2 min (bands at 25 k-points) on 16 vCPUs.", "s-dftd3, D3 dispersion energies at several volumes (100 atoms): 2 s on 4 vCPUs (AMD EPYC).", "Together these used 1.9 vCPU-hours."]}}